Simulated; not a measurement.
{"material": "amorphous Al₀.₈Er₀.₂O₁.₀₉N₀.₂₇ on Si₃Ge", "family": "amorphous insulators on silicon, germanium and other cubic channels", "design": {"channel": "Si3Ge", "host": "Al", "guest": "Er", "share": 0.2, "nitrogen": 0.2}, "what": "one cell of amorphous Al₀.₈Er₀.₂O₁.₀₉N₀.₂₇", "formula": "Al40Er10N14O54", "method": "Quenched from the melt with the learned potential PET-MAD, which also gave the vibrations, and relaxed with its cell in r²SCAN (our DFT code). The gap with vibrations is from one snapshot, so its difference from the gap at rest is noisy. A gap is at Γ. It passes over one filled level for every 20 anions, and up to as many empty ones that are spread over fewer than ten atoms. Our DFT code is version 0.2.0, and VASP is version 6.6.1, in our patched build r10. PET-MAD gives forces in two ways, as the gradient of its energy and by a quicker direct prediction, which needn't agree with it. This cell was quenched with the gradient, and the glasses in the method's own check against measurements with the direct forces. The optical permittivity is from r²SCAN in VASP.", "check_against_measurements": {"summary": "This method failed its check, against internal photoemission from one group on 12 channels and photoemission from seven groups on silicon. Between channels, a change in the insulator's conduction edge over the channel's valence edge was 0.68 eV off (root mean square), where 0.5 was allowed and predicting no change gives 0.70. A change of insulator was 0.69 eV off for electrons, against 0.64, and 0.87 for holes, against 0.92. Without silica, both were about twice as far off as predicting no change. Against internal photoemission, the conduction edges of insulators other than silica lay 0.5 eV too low on silicon, on average, and 0.5 eV too high on germanium. Barriers for holes were 0.7 eV too high on average, and Al₂O₃'s and HfO₂'s on silicon 0.9 to 2.3 eV too high. Nine of the alloy channels weren't compared, SiGe among them. The channel's gap, which the barrier for electrons subtracts, is unchecked, as are the density, the permittivity and the bonds.", "properties": {}}, "known_limit": "Where our DFT code holds a lanthanide's 4f shell in the core, it uses pslibrary's PAW files with an added f projector. That projector was set by agreement with VASP, so a repeat in VASP isn't wholly independent.", "caveats": ["The learned potential treated Er as Y. DFT has Er with its 4f shell in the core, so the edges leave out any 4f levels.", "By our own rule, a cell is partly crystallised if its cations' strongest Bragg peak is over half a perfect crystal's. Glassy ones have 0.15 to 0.4 of it, and some lie between.", "The hybrid's gaps of these glasses can miss those of real films by about 2 eV either way. Silica's is 9.9 eV against a measured 8.9 (Afanas'ev and Stesmans, 2000)."], "quench_ps": 13.8, "partly_crystallised": false, "density_g_cm3": 4.265, "optical_permittivity_zz": 3.194, "gap_ev": {"r2scan": 3.267, "hse06": 4.1, "dielectric_dependent_pbe0": 5.358, "dielectric_dependent_pbe0_with_vibrations": 5.205}, "cations": {"Al": {"anions_around": 4.075, "median_bond_angstrom": 1.804}, "Er": {"anions_around": 5.9, "median_bond_angstrom": 2.303}}, "largest_force_left_ev_angstrom": 0.047, "structure_from_learned_potential": {"lattice_angstrom": [[11.434, 0.0, 0.0], [0.0, 11.434, 0.0], [0.0, 0.0, 11.434]], "sites_fractional": [["Al", 0.6388, 0.3451, 0.4888], ["O", 0.6977, 0.4065, 0.0709], ["Al", 0.5862, 0.3888, 0.1787], ["O", 0.7696, 0.5841, 0.6387], ["O", 0.6272, 0.0204, 0.2955], ["O", 0.3675, 0.7042, 0.2358], ["O", 0.5378, 0.1563, 0.0407], ["Al", 0.7772, 0.9613, 0.8307], ["O", 0.3733, 0.4214, 0.6591], ["Al", 0.0124, 0.6102, 0.2747], ["N", 0.4848, 0.2314, 0.8103], ["Er", 0.6568, 0.778, 0.6054], ["N", 0.5586, 0.9597, 0.628], ["N", 0.9923, 0.5022, 0.1589], ["Al", 0.907, 0.7788, 0.0883], ["O", 0.1309, 0.9623, 0.8938], ["O", 0.969, 0.6197, 0.7462], ["O", 0.9268, 0.9213, 0.1552], ["O", 0.5322, 0.7576, 0.7684], ["O", 0.1339, 0.4295, 0.7772], ["O", 0.511, 0.4139, 0.4389], ["O", 0.6777, 0.2734, 0.2301], ["O", 0.2499, 0.2079, 0.8484], ["O", 0.2622, 0.1923, 0.2116], ["O", 0.5666, 0.4979, 0.788], ["Al", 0.8499, 0.2275, 0.8194], ["Al", 0.0285, 0.0651, 0.9403], ["O", 0.329, 0.135, 0.6121], ["Al", 0.4089, 0.999, 0.5945], ["Al", 0.4948, 0.6257, 0.8398], ["Al", 0.2826, 0.9485, 0.9181], ["Er", 0.8741, 0.3993, 0.2621], ["Al", 0.5935, 0.1518, 0.8944], ["O", 0.9153, 0.9666, 0.9026], ["Er", 0.7895, 0.7827, 0.3453], ["O", 0.3799, 0.979, 0.4388], ["Al", 0.7099, 0.147, 0.3107], ["Al", 0.8456, 0.6852, 0.8138], ["O", 0.3388, 0.6006, 0.8278], ["O", 0.8712, 0.1212, 0.3051], ["O", 0.3078, 0.8141, 0.0047], ["Al", 0.3605, 0.1429, 0.7671], ["Al", 0.7259, 0.4716, 0.7376], ["O", 0.805, 0.0929, 0.743], ["Al", 0.2596, 0.5142, 0.7208], ["O", 0.2408, 0.4392, 0.2164], ["N", 0.3716, 0.9785, 0.7857], ["N", 0.9969, 0.2109, 0.8841], ["Al", 0.5226, 0.9159, 0.7838], ["O", 0.8889, 0.2737, 0.1096], ["Al", 0.048, 0.871, 0.2458], ["N", 0.0509, 0.1072, 0.0959], ["O", 0.1241, 0.579, 0.3842], ["Al", 0.2271, 0.9519, 0.3989], ["Al", 0.0253, 0.8529, 0.8581], ["Al", 0.7399, 0.2521, 0.0702], ["Al", 0.0236, 0.2609, 0.0401], ["Al", 0.996, 0.4751, 0.7101], ["Al", 0.2037, 0.1969, 0.5372], ["N", 0.8803, 0.6107, 0.3617], ["O", 0.971, 0.865, 0.3761], ["Al", 0.1223, 0.2744, 0.8029], ["Al", 0.5061, 0.3666, 0.7299], ["Al", 0.7944, 0.5562, 0.4837], ["O", 0.1509, 0.3415, 0.0239], ["O", 0.0959, 0.233, 0.6507], ["O", 0.728, 0.2316, 0.9139], ["O", 0.198, 0.8184, 0.4731], ["N", 0.043, 0.3132, 0.3425], ["O", 0.5105, 0.6295, 0.9923], ["O", 0.1435, 0.7438, 0.8461], ["N", 0.1271, 0.076, 0.4487], ["O", 0.7918, 0.903, 0.5225], ["N", 0.245, 0.3389, 0.4565], ["O", 0.5751, 0.5386, 0.217], ["O", 0.0012, 0.4298, 0.559], ["O", 0.7626, 0.5701, 0.8683], ["Er", 0.7133, 0.0694, 0.5776], ["Al", 0.9029, 0.0767, 0.1571], ["N", 0.87, 0.362, 0.7294], ["Er", 0.3848, 0.5485, 0.1283], ["Al", 0.2183, 0.6637, 0.48], ["Al", 0.0923, 0.7056, 0.705], ["O", 0.7783, 0.8178, 0.7642], ["O", 0.9276, 0.7502, 0.9385], ["Er", 0.6878, 0.5924, 0.0467], ["Er", 0.5982, 0.9877, 0.093], ["O", 0.0288, 0.7344, 0.1801], ["O", 0.565, 0.8174, 0.4008], ["O", 0.6762, 0.6525, 0.4567], ["O", 0.3537, 0.5853, 0.465], ["O", 0.2978, 0.0487, 0.0342], ["O", 0.0216, 0.8443, 0.6988], ["O", 0.7656, 0.747, 0.1392], ["O", 0.6594, 0.1962, 0.4497], ["O", 0.7683, 0.41, 0.442], ["Al", 0.5017, 0.9403, 0.3425], ["Al", 0.3251, 0.8347, 0.1667], ["O", 0.4484, 0.9223, 0.1976], ["N", 0.1794, 0.6087, 0.6237], ["Er", 0.3515, 0.237, 0.0277], ["N", 0.6272, 0.9866, 0.8888], ["Al", 0.2082, 0.3096, 0.2939], ["O", 0.4512, 0.3691, 0.1157], ["Al", 0.1037, 0.4329, 0.4436], ["Al", 0.949, 0.287, 0.6035], ["Al", 0.1976, 0.0657, 0.1535], ["Al", 0.1351, 0.4734, 0.1045], ["N", 0.2, 0.9248, 0.237], ["O", 0.9087, 0.1599, 0.5263], ["O", 0.7587, 0.0936, 0.1064], ["O", 0.6367, 0.3551, 0.6441], ["Al", 0.9966, 0.1677, 0.3928], ["Er", 0.9873, 0.9446, 0.5408], ["O", 0.2202, 0.5824, 0.0341], ["Al", 0.2522, 0.6852, 0.9304], ["Al", 0.3706, 0.4326, 0.4983], ["Er", 0.5079, 0.6372, 0.3675]]}, "structure_after_r2scan": {"lattice_angstrom": [[11.268, 0.129, 0.087], [0.129, 11.192, -0.096], [0.087, -0.096, 11.772]], "sites_fractional": [["Al", 0.637, 0.3384, 0.4875], ["O", 0.6865, 0.4038, 0.0696], ["Al", 0.5797, 0.3883, 0.1805], ["O", 0.7716, 0.5767, 0.6356], ["O", 0.6225, 0.0281, 0.277], ["O", 0.3664, 0.7091, 0.2401], ["O", 0.5427, 0.1693, 0.0327], ["Al", 0.7813, 0.9655, 0.8317], ["O", 0.3766, 0.4231, 0.6523], ["Al", 0.0058, 0.6037, 0.2762], ["N", 0.4911, 0.2236, 0.7933], ["Er", 0.6767, 0.7683, 0.6237], ["N", 0.5611, 0.95, 0.6272], ["N", 0.99, 0.4914, 0.1606], ["Al", 0.9078, 0.7798, 0.0937], ["O", 0.1336, 0.9637, 0.9042], ["O", 0.9682, 0.6234, 0.7505], ["O", 0.9318, 0.9263, 0.1517], ["O", 0.5414, 0.7511, 0.7708], ["O", 0.1352, 0.4312, 0.7745], ["O", 0.5103, 0.4111, 0.4362], ["O", 0.6746, 0.2776, 0.2361], ["O", 0.2548, 0.2103, 0.8473], ["O", 0.2654, 0.1965, 0.2139], ["O", 0.5701, 0.4906, 0.787], ["Al", 0.8535, 0.2288, 0.8217], ["Al", 0.0306, 0.0726, 0.948], ["O", 0.3303, 0.1238, 0.6098], ["Al", 0.4236, 0.9995, 0.5698], ["Al", 0.4986, 0.6216, 0.8428], ["Al", 0.2865, 0.9495, 0.9276], ["Er", 0.8687, 0.3927, 0.2661], ["Al", 0.5946, 0.1543, 0.8874], ["O", 0.9166, 0.9761, 0.904], ["Er", 0.779, 0.7805, 0.3463], ["O", 0.3875, 0.9716, 0.4239], ["Al", 0.7055, 0.1487, 0.3134], ["Al", 0.8508, 0.6865, 0.8329], ["O", 0.3404, 0.5973, 0.828], ["O", 0.8684, 0.1276, 0.3033], ["O", 0.3045, 0.8109, 0.009], ["Al", 0.3627, 0.1331, 0.7655], ["Al", 0.7283, 0.4684, 0.7361], ["O", 0.809, 0.094, 0.741], ["Al", 0.2614, 0.5157, 0.7192], ["O", 0.2391, 0.4484, 0.223], ["N", 0.3731, 0.9742, 0.8014], ["N", 0.9993, 0.2212, 0.8912], ["Al", 0.5221, 0.9131, 0.7828], ["O", 0.8808, 0.2708, 0.1118], ["Al", 0.0439, 0.8722, 0.2467], ["N", 0.0528, 0.1173, 0.0979], ["O", 0.1132, 0.5811, 0.3909], ["Al", 0.2274, 0.9524, 0.3936], ["Al", 0.0276, 0.8591, 0.8605], ["Al", 0.7312, 0.2483, 0.0654], ["Al", 0.0219, 0.2755, 0.0453], ["Al", 0.9953, 0.4765, 0.7092], ["Al", 0.2041, 0.1946, 0.5379], ["N", 0.8686, 0.6024, 0.3584], ["O", 0.9608, 0.8705, 0.3714], ["Al", 0.1239, 0.2742, 0.8024], ["Al", 0.5084, 0.3622, 0.7216], ["Al", 0.7872, 0.5513, 0.4828], ["O", 0.1604, 0.3423, 0.0291], ["O", 0.0958, 0.2282, 0.6538], ["O", 0.7299, 0.2325, 0.9124], ["O", 0.1867, 0.8242, 0.4728], ["N", 0.0394, 0.3157, 0.3457], ["O", 0.5092, 0.6253, 0.9922], ["O", 0.1436, 0.7411, 0.8473], ["N", 0.1272, 0.0771, 0.4482], ["O", 0.7969, 0.8961, 0.5321], ["N", 0.2429, 0.3391, 0.458], ["O", 0.571, 0.542, 0.2173], ["O", 0.9974, 0.4276, 0.5634], ["O", 0.7601, 0.5715, 0.8725], ["Er", 0.7177, 0.066, 0.5829], ["Al", 0.9019, 0.0871, 0.1551], ["N", 0.8711, 0.3616, 0.7319], ["Er", 0.3841, 0.5546, 0.1318], ["Al", 0.2114, 0.6652, 0.4809], ["Al", 0.0934, 0.7091, 0.7089], ["O", 0.7886, 0.8165, 0.772], ["O", 0.9321, 0.7546, 0.9469], ["Er", 0.6859, 0.5903, 0.0493], ["Er", 0.5965, 0.9955, 0.0817], ["O", 0.0263, 0.7295, 0.1865], ["O", 0.5821, 0.812, 0.352], ["O", 0.6665, 0.6565, 0.4697], ["O", 0.3515, 0.5899, 0.4606], ["O", 0.2995, 0.0534, 0.0399], ["O", 0.0272, 0.8532, 0.7022], ["O", 0.7669, 0.7424, 0.1424], ["O", 0.6539, 0.1836, 0.4529], ["O", 0.7673, 0.4017, 0.4401], ["Al", 0.5053, 0.938, 0.3169], ["Al", 0.3233, 0.8356, 0.1636], ["O", 0.447, 0.926, 0.1803], ["N", 0.1801, 0.6104, 0.6229], ["Er", 0.3445, 0.2416, 0.0296], ["N", 0.6282, 0.9868, 0.8845], ["Al", 0.2082, 0.3151, 0.2969], ["O", 0.4428, 0.3711, 0.1213], ["Al", 0.0965, 0.4332, 0.448], ["Al", 0.9474, 0.2825, 0.6075], ["Al", 0.1975, 0.0708, 0.1561], ["Al", 0.1391, 0.476, 0.1093], ["N", 0.1978, 0.9271, 0.2375], ["O", 0.9054, 0.1578, 0.5257], ["O", 0.7581, 0.0906, 0.0993], ["O", 0.6402, 0.3508, 0.6367], ["Al", 0.9932, 0.1678, 0.3943], ["Er", 0.9967, 0.9349, 0.5358], ["O", 0.2219, 0.5834, 0.0368], ["Al", 0.2518, 0.6824, 0.9318], ["Al", 0.369, 0.4352, 0.4968], ["Er", 0.5087, 0.638, 0.3664]]}, "run_times": ["r²SCAN and HSE06 on the channel's crystal in our DFT code (8 atoms): 120 s on 16 vCPUs (Intel Xeon).", "melt and quench of the insulator on the channel with PET-MAD, 10 runs (242 atoms): 845 to 1,918 s each on 16 vCPUs (AMD EPYC, Intel Xeon).", "r²SCAN relaxation of the stack in our DFT code, 10 runs (242 atoms): 141 to 527 s each on 16 vCPUs (AMD EPYC, Intel Xeon).", "melt, quench and vibrations of the glass with PET-MAD, on its energy's gradient, 6 runs (118 atoms): 3,254 to 4,582 s each on 4 vCPUs (AMD EPYC).", "r²SCAN relaxation of the glass in our DFT code, 6 runs (118 atoms): 113 to 435 s each on 16 vCPUs (AMD EPYC, Intel Xeon).", "levels of the glass in our DFT code, once with HSE06 and twice with dielectric-dependent PBE0, 6 runs (118 atoms): 158 to 586 s each on 16 vCPUs (AMD EPYC, Intel Xeon)."]}